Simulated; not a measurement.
{"property": "binding energies and charge levels of a defect pair", "host": "diamond", "formula": "C", "space_group": "Fd-3m", "defect": "P on a site of C next to Si on a site of C", "symbol": "P_C–Si_C", "method": "The defects' values and the gaps are calculated by DFT, and not measured. The main ones are the hybrid HSE06's, with r²SCAN's beside them where those were obtained. The program is the DFT code, a plane-wave PAW code, at 420 eV, with one mean-value k-point in each supercell. In every functional the cell is held at r²SCAN's lattice, and the host's sites and the distances between them are r²SCAN's. At each charge r²SCAN relaxed many starts in the small cell (sites, bonds made or broken, spins and random moves), and the best of those in the main cell. HSE06 then relaxed the best few at the charges that might be stable, with further starts where a carrier might settle on one atom. In the main cell the lowest states' energies add r²SCAN's change from that k-point to a 2×2×2 mesh. Charged cells have Kumagai and Oba's correction (Phys. Rev. B 89, 195205), by our own code, with the static permittivity. Band edges are the perfect crystal's in the same functional, a hybrid's from a coarse mesh plus r²SCAN's change to a fine one, and they aren't shifted to the measured gap. As a check of the size, r²SCAN's lowest structures were relaxed again in the large cell. There is no spin–orbit coupling, dispersion term or vibrational energy. Each run's spin is collinear and fixed. Open shells with no net spin were tried only on dangling bonds in a covalent crystal, or where some moments had turned over by themselves. Holes on separate anions were mostly tried only with parallel spins, so their net spin is undecided.", "known_error": "Against 60 measured levels of pairs, most of them in Si and none a deep one in an oxide, this method's HSE06 missed by 0.09 eV on average and by at most 0.42, so close levels or spins may be in the wrong order, and 14 of the 60 came out metastable or at or beyond a band's edge. Against 18 measured binding energies HSE06 missed by 0.21 eV on average and by at most 0.74, nearly always binding too strongly. Other functionals' values weren't checked against measurements. Levels in wide-gap oxides and nitrides are probably less sure, since they move with the share of exact exchange. The large cell moved about 95% of r²SCAN's levels and bindings by 0.09 eV or less, though it tends to move a layered host's further. Searching 61 defects again, with three times the random moves, found a lower state in HSE06 for 5 of them, by 0.2 to 0.5 eV, and at 7 of 183 stable charges.", "definitions": "The two parts are nearest neighbours of their kinds of site, and an interstitial lies beside its partner or on an atom beside it. A binding energy is the separate parts' energy less the pair's, so it's positive where they attract. At a fixed charge the parts share it in the cheapest way that their counted states allow, which may leave a hole (h⁺) or an electron (e⁻) to the crystal. At a given Fermi level each has its own stable charge, and electrons come and go at that level. A neutral defect is the lowest of its neutral state and its charged ones with their carriers given to the crystal, at the band's edge or self-trapped. Each charge has the lowest sites, shape and spin that were found for it, so a level may join states on unlike sites. Levels are thermodynamic. Stable charges, structures and unlabelled values are HSE06's. A level at or just beyond an edge is of a localised state, and may lie inside the real gap, above all where HSE06's is too narrow. Another functional's values are for the same charges, from its own valence band, and may lie outside its own gap. They're left out where no such state was obtained in it, or its lowest isn't counted. A state isn't counted if a carrier has over 30% of its weight spread on the far half of the atoms, so shallow, hydrogen-like levels are missing, and such a donor or acceptor shows as charged across the gap. Nor is one in which the host breaks down at an extreme charge, by joining its anions with more holes than the parts bring or by further atoms leaving their sites, though most that have a milder charge's shape do count, as do most pairs with v_O at +2. Such states weren't searched in full. A state's energy is its cell's less the perfect cell's, with its electrons exchanged at the valence band's top and no reservoir for its atoms. Its nearest atoms are in Å from its middle. An atom's moment is the spin in its share of the cell, which can be a neighbour's dangling bond's. A small v is a vacancy.", "notes_with_values_in_HSE06_unless_they_name_another_method": ["Some of these results are doubtful; see the notes after them."], "band_gap_eV": {"HSE06": 5.3, "r2SCAN": 4.36}, "binding_energies": {"at_fixed_charge": [{"reaction": "P_C(+1) + Si_C(0) → P_C–Si_C(+1)", "binding_eV": {"HSE06": -1.85, "r2SCAN": -1.87, "r2SCAN_in_the_large_cell": -1.83}}, {"reaction": "P_C(0) + Si_C(0) + e⁻ → P_C–Si_C(-1)", "binding_eV": {"HSE06": -1.01}}, {"reaction": "P_C(0) + Si_C(0) + 3 e⁻ → P_C–Si_C(-3)", "doubt": "Undecided, since in HSE06 it would move by +0.4 eV with the rearranged states that aren't counted.", "binding_eV": {"HSE06": -0.61}}], "by_fermi_level_in_HSE06": [{"fermi_level": "the valence band's top", "reaction": "P_C(+1) + Si_C(0) → P_C–Si_C(+1)", "binding_eV": {"HSE06": -1.85}}, {"fermi_level": "mid-gap", "reaction": "P_C(+1) + Si_C(0) → P_C–Si_C(+1)", "binding_eV": {"HSE06": -1.85}}, {"fermi_level": "the conduction band's bottom", "reaction": "P_C(0) + Si_C(0) + 3 e⁻ → P_C–Si_C(-3)", "doubt": "Undecided, since in HSE06 it would move by +0.4 eV with the rearranged states that aren't counted.", "binding_eV": {"HSE06": -0.61}}], "between_neutral_defects_in_HSE06": {"binding_eV": {"HSE06": -1.74}, "with_their_carriers_in_the_crystal": []}, "further_apart_in_r2SCAN": {"charge": 1, "about": "Some pairings beyond nearest neighbours, on the nearest pair's kinds of site, each relaxed once at its spin, with no search. A negative energy means that it's bound more strongly.", "pairings": [{"sites_apart_Å": 2.52, "energy_above_the_nearest_pair_eV": {"r2SCAN": -2.0}}, {"sites_apart_Å": 2.95, "energy_above_the_nearest_pair_eV": {"r2SCAN": -1.97}}, {"sites_apart_Å": 3.56, "energy_above_the_nearest_pair_eV": {"r2SCAN": -1.88}}]}}, "stable_charges_in_HSE06": [1, -1, -3], "charge_transition_levels": [{"transition": "(+1/-1)", "above_valence_band_eV": {"HSE06": 4.64, "r2SCAN": 4.08, "r2SCAN_in_the_large_cell": 4.06}, "below_conduction_band_in_HSE06_eV": 0.66}, {"transition": "(-1/-3)", "above_valence_band_eV": {"HSE06": 5.11, "r2SCAN": 4.48, "r2SCAN_in_the_large_cell": 4.47}, "below_conduction_band_in_HSE06_eV": 0.2}], "levels_of_metastable_charges_between": [{"transition": "(+1/0)", "above_valence_band_eV": {"HSE06": 4.71, "r2SCAN": 4.01, "r2SCAN_in_the_large_cell": 3.96}, "below_conduction_band_in_HSE06_eV": 0.59}, {"transition": "(0/-1)", "above_valence_band_eV": {"HSE06": 4.57, "r2SCAN": 4.15, "r2SCAN_in_the_large_cell": 4.17}, "below_conduction_band_in_HSE06_eV": 0.73}, {"transition": "(-2/-3)", "above_valence_band_eV": {"HSE06": 4.84, "r2SCAN": 4.32}, "below_conduction_band_in_HSE06_eV": 0.47}], "parts_alone": {"P_C": {"stable_charges_in_HSE06": [1, 0], "charge_transition_levels": [{"transition": "(+1/0)", "above_valence_band_eV": {"HSE06": 4.82, "r2SCAN": 4.09, "r2SCAN_in_the_large_cell": 4.04}, "below_conduction_band_in_HSE06_eV": 0.49}]}, "Si_C": {"stable_charges_in_HSE06": [0], "charge_transition_levels": []}}, "states": [{"method": "HSE06, with r²SCAN's change to the finer mesh in its energy", "charge": 1, "stable_for_fermi_levels_eV": [0.0, 4.64], "net_spin_μB": 0, "structure": "One P lies on a 4-fold site of C, with 3 C at 1.69 Å and 1 Si at 1.96 Å. One Si lies on a 4-fold site of C, with 3 C at 1.70 Å and 1 P at 1.96 Å. Those two atoms are 1.96 Å apart.", "energy_eV": {"HSE06": -882.32}, "of_which_Kumagai_Oba_correction_eV": 0.472, "nearest_atoms": ["P 0.57 0.57 -0.57", "Si -0.57 -0.57 0.57", "C 1.49 1.49 0.50", "C -0.50 1.49 -1.49", "C 1.49 -0.50 -1.49", "C -1.44 -1.44 -0.61", "C 0.61 -1.43 1.44", "C -1.44 0.61 1.44"]}, {"method": "HSE06, with r²SCAN's change to the finer mesh in its energy", "charge": 0, "stable_for_fermi_levels_eV": null, "net_spin_μB": 1, "structure": "One P lies on a 4-fold site of C, with 3 C at 1.69 to 1.70 Å and 1 Si at 1.91 Å. One Si lies on a 4-fold site of C, with 3 C at 1.70 to 1.71 Å and 1 P at 1.91 Å. Those two atoms are 1.91 Å apart. Its largest moments, in μB, are 0.21 on P and 0.10 on Si.", "energy_eV": {"HSE06": -877.607}, "of_which_Kumagai_Oba_correction_eV": 0}, {"method": "HSE06, with r²SCAN's change to the finer mesh in its energy", "charge": -1, "stable_for_fermi_levels_eV": [4.64, 5.11], "net_spin_μB": 0, "structure": "One P lies on a 4-fold site of C, with 4 C at 1.73 to 2.06 Å and 1 Si at 2.06 Å. One Si lies 0.68 Å from a 4-fold site of C, with 4 C at 1.64 to 1.91 Å and 1 P at 2.06 Å. Those two atoms are 2.06 Å apart. Of the host's other atoms, these have drawn apart: C–C from 1.54 to 2.40 Å.", "energy_eV": {"HSE06": -873.035}, "of_which_Kumagai_Oba_correction_eV": 0.149, "nearest_atoms": ["P 0.53 -0.62 0.63", "Si -0.53 0.62 -0.63", "C 1.09 0.78 -0.77", "C 1.52 -1.73 -0.26", "C 1.53 0.26 1.73", "C -1.38 -0.80 -1.21", "C -1.37 1.21 0.80", "C -0.38 -1.70 1.70", "C -0.60 1.98 -1.98"], "next_state_found": {"method": "HSE06, with r²SCAN's change to the finer mesh in its energy", "higher_by_eV": {"HSE06": 0.11}, "net_spin_μB": 0, "structure": "One Si lies between the sites, with 7 C at 1.72 to 2.17 Å and 1 P at 2.33 Å. One P lies on a 4-fold site of C, with 5 C at 1.73 to 1.84 Å and 1 Si at 2.33 Å. A 4-fold site of C is empty, 1.05 Å from the Si and 1.32 Å from the P. Those two atoms are 2.33 Å apart. Of the host's other atoms, these have drawn apart: C–C from 1.54 to 2.44 Å and C–C from 1.54 to 2.44 Å."}}, {"method": "HSE06, with r²SCAN's change to the finer mesh in its energy", "charge": -2, "stable_for_fermi_levels_eV": null, "net_spin_μB": 1, "structure": "One Si lies between the sites, with 9 C at 1.76 to 2.30 Å and 1 P at 2.29 Å. One P lies 0.32 Å from a 4-fold site of C, with 6 C at 1.80 to 2.00 Å and 1 Si at 2.29 Å. A 4-fold site of C is empty, 1.07 Å from the Si and 1.23 Å from the P. Those two atoms are 2.29 Å apart. Of the host's other atoms, these have drawn apart: C–C from 1.54 to 2.42 Å, C–C from 1.54 to 2.23 Å and C–C from 1.54 to 2.42 Å. Its largest moments, in μB, are 0.39 on C and 0.29 on C.", "energy_eV": {"HSE06": -867.659}, "of_which_Kumagai_Oba_correction_eV": 0.903}, {"method": "HSE06, with r²SCAN's change to the finer mesh in its energy", "charge": -3, "stable_for_fermi_levels_eV": [5.11, 5.3], "net_spin_μB": 0, "structure": "One Si lies between the sites, with 9 C at 1.79 to 2.25 Å and 1 P at 2.29 Å. One P lies 0.32 Å from a 4-fold site of C, with 6 C at 1.83 to 1.84 Å and 1 Si at 2.29 Å. A 4-fold site of C is empty, 1.07 Å from the Si and 1.22 Å from the P. Those two atoms are 2.29 Å apart. Of the host's other atoms, these have drawn apart: C–C from 1.54 to 2.42 Å, C–C from 1.54 to 2.42 Å and C–C from 1.54 to 2.42 Å.", "energy_eV": {"HSE06": -862.823}, "of_which_Kumagai_Oba_correction_eV": 2.237, "nearest_atoms": ["Si -0.65 0.65 -0.65", "P 0.68 -0.68 0.68", "C -0.59 -1.14 -0.58", "C 1.14 0.59 -0.58", "C -0.59 0.59 1.15", "C 1.85 -1.85 -0.08", "C -0.08 -1.85 1.85", "C 1.85 0.08 1.85", "C -1.97 1.97 -0.26", "C -0.26 1.97 -1.98", "C -1.97 0.26 -1.98"]}], "search": {"charges_tried": [-5, -4, -3, -2, -1, 0, 1, 2, 3], "r2SCAN_relaxations_in_the_small_cell": 436, "r2SCAN_relaxations_in_the_main_cell": 25, "HSE06_relaxations": 12}, "host_crystal": {"lattice": "relaxed in r²SCAN", "primitive_cell_Å": ["0.0000 1.7800 -1.7800", "-1.7800 -1.7800 0.0000", "0.0000 1.7800 1.7800"], "atoms_Å": ["C -1.3350 0.4450 -1.3350", "C -0.4450 1.3350 1.3350"], "static_permittivity_in_r2SCAN_xx_yy_zz": [5.8, 5.8, 5.8], "supercells": {"small": {"atoms": 96, "nearest_image_Å": 8.7}, "main": {"atoms": 216, "nearest_image_Å": 10.7, "matrix": [[-3, 0, 3], [-3, 0, -3], [-3, -6, -3]], "k_point": [0.23, -0.23, -0.25]}, "large": {"atoms": 512, "nearest_image_Å": 14.2}}}, "notes_on_the_results": {"notes_with_values_in_HSE06_unless_they_name_another_method": ["P_C–Si_C(-3) has a state in which atoms of the host have left their sites, which isn't counted, whether the host or a guest holds the further electrons. It would lie under the more positive charges for a Fermi level above 4.92 eV. The state that is given lies 0.38 eV above it."]}, "run_times": ["search of many r²SCAN relaxations, four at a time, in the small cell, 12 runs (96 atoms): 183 to 708 s each on 16 vCPUs (AMD EPYC).", "r²SCAN relaxation, in the main cell, 29 runs: 24 to 176 s each on 8 vCPUs (AMD EPYC, Intel Xeon).", "HSE06 band edges, in the primitive cell (2 atoms): 8 s on 32 vCPUs (AMD EPYC).", "r²SCAN band edges, in the primitive cell, 2 runs (2 atoms): 6 to 27 s each on 32 vCPUs (AMD EPYC).", "HSE06 relaxation, in the main cell, 13 runs: 4 to 17 s each on one H100.", "r²SCAN single point, in the main cell on 2×2×2 k-points, 22 runs: 30 to 109 s each on 16 vCPUs (AMD EPYC, Intel Xeon).", "r²SCAN single point, in the main cell, 8 runs: 20 to 52 s each on 8 vCPUs (AMD EPYC).", "r²SCAN relaxation, in the large cell: 44 s on 32 vCPUs (AMD EPYC).", "r²SCAN relaxation, in the large cell, 4 runs: 5 to 11 s each on one H100."]}